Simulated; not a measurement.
{"formula": "MgTa2Pd9", "space_group": "P4/mmm", "property": "orbital make-up of the electronic states", "method": {"name": "r²SCAN, with Löwdin's projections of the states", "program": "our DFT code", "known_error": "In our tests on 61 crystals, our DFT code and VASP agreed within 0.05 eV on a centre and 1 point on a share nine times in ten, but another choice of orbitals often changes a share by 10 to 60% of itself, and typically moves a centre by 0.1 eV, or by 0.3 for an early metal's d and 0.7 for a metal's p."}, "notes": ["Our DFT code projects the states on free atoms' orbitals, made orthogonal by Löwdin's method, and our own script averages over energy, so counts and shares are approximate.", "A shell's centre is the mean energy of the middle 80% of its filled states, over all its element's atoms, and its marks are the means around their 10% and 90% points. Its count includes its share of the bonds, so a formally empty shell has one too.", "Energies are from the Fermi level, and states are counted down to −12 eV, or −17 for Ta 5d. A shell may have gaps between its marks, so its centre is a mean and needn't be a level. Weight in a distant band can pull a mark far out, and the centre too.", "Densities of states are of both spins, and are converged to about 5%, except beside narrow peaks and in dips. Those at the Fermi level are averaged over about 0.1 eV, so beside a steep edge they take in its tail.", "The rest of the states lies in shells that aren't named, such as most elements' outer s, or in no orbital, as between the atoms. Most metals' empty p shells aren't projected on, so their neighbours' counts and shares take in part of that weight.", "These states are calculated without spin–orbit coupling, which would split Ta 5d."], "structure": {"cell": {"a": 3.931, "c": 11.808}, "sites": [["Mg", "1a", 0, 0, 0], ["Ta", "2g", 0, 0, 0.3258], ["Pd", "1c", 0.5, 0.5, 0], ["Pd", "2e", 0, 0.5, 0.5], ["Pd", "2h", 0.5, 0.5, 0.3377], ["Pd", "4i", 0, 0.5, 0.1729]], "relaxed_in": "r²SCAN", "starting_structure": "a calculated one from the Alexandria database"}, "values": {"filled_shells": {"Ta 5d": {"electrons_per_atom": 3.7, "centre_eV": -4.07, "lower_mark_eV": -6.3, "upper_mark_eV": -1.3}, "Pd 4d": {"electrons_per_atom": 9.3, "centre_eV": -3.89, "lower_mark_eV": -5.9, "upper_mark_eV": -1.9}}, "states_at_the_fermi_level_per_eV_per_atom": 0.2, "mean_states_per_eV_per_atom_in_ranges_from_the_fermi_level": {"−1.5 to 0 eV": 0.38, "−0.3 to 0 eV": 0.09, "0 to 0.3 eV": 0.72, "0 to 1.5 eV": 0.89}, "shares_at_the_fermi_level_percent": {"Ta 5d": 48, "Pd 4d": 25, "the rest": 27}, "states_at_the_fermi_level_per_eV_per_atom_of_its_element": {"Ta 5d": 0.57, "Pd 4d": 0.066}}, "ground_state": {"method": "r²SCAN", "program": "our DFT code", "energy_above_hull_meV_per_atom": 15, "magnetic_order": "none"}, "notes_on_the_results": {"notes": ["Within 1.5 eV of the Fermi level the density of states, per eV and atom and averaged over about 0.1 eV, is highest (1.35) at +0.75 eV. It stays above half of that from +0.12 to +0.97 eV. Within 1.5 eV of the Fermi level it is lowest (0.054) at −0.25 eV."]}, "run_times": {"this_property": ["Our DFT code, r²SCAN single point with density of states (12 atoms, 243 k-points, 1,734-point k-mesh for the density of states): 42 s on 16 vCPUs (Intel Xeon)."]}}